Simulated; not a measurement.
{"formula": "Ca3SbP", "space_group": "Pnma", "property": "orbital make-up of the electronic states", "method": {"name": "r²SCAN+rVV10, with Löwdin's projections of the states", "program": "our DFT code", "known_error": "In our tests on 61 crystals, our DFT code and VASP agreed within 0.05 eV on a centre and 1 point on a share nine times in ten, but another choice of orbitals often changes a share by 10 to 60% of itself, and typically moves a centre by 0.1 eV, or by 0.3 for an early metal's d and 0.7 for a metal's p."}, "notes": ["Our DFT code projects the states on free atoms' orbitals, made orthogonal by Löwdin's method, and our own script averages over energy, so counts and shares are approximate.", "A shell's centre is the mean energy of the middle 80% of its filled states, over all its element's atoms, and its marks are the means around their 10% and 90% points. Its count includes its share of the bonds, so a formally empty shell has one too.", "Energies are from the valence-band top, and states are counted down to −17 eV. A shell may have gaps between its marks, so its centre is a mean and needn't be a level. Weight in a distant band can pull a mark far out, and the centre too.", "The shares of the highest filled and the lowest empty state are means over any states that are degenerate with them. Those within 0.3 eV can differ, since a flatter band nearby can outweigh that state.", "The rest of the states lies in shells that aren't named, such as most elements' outer s, or in no orbital, as between the atoms. Most metals' empty p shells aren't projected on, so their neighbours' counts and shares take in part of that weight.", "The empty d shell of Ca is projected on for the shares, and not for the counts.", "The d shell of Ca is wide enough to take in part of the neighbours' states, so its weight in the filled states can be too high.", "These states are calculated without spin–orbit coupling, which would split Sb 5p.", "The remaining notes are on the crystal's structure and ground state.", "The gap in r²SCAN+rVV10 is typically 20 to 30% too narrow, by our tests."], "values": {"filled_shells": {"Sb 5s": {"electrons_per_atom": 1.8, "centre_eV": -8.0, "lower_mark_eV": -8.1, "upper_mark_eV": -7.5}, "Sb 5p": {"electrons_per_atom": 4.9, "centre_eV": -1.07, "lower_mark_eV": -2.3, "upper_mark_eV": -0.4}, "P 3p": {"electrons_per_atom": 5.0, "centre_eV": -1.37, "lower_mark_eV": -2.4, "upper_mark_eV": -0.4}}, "shares_within_0.3_eV_of_the_valence_band_top_percent": {"Sb 5p": 43, "P 3p": 33, "Ca 3d": 22, "the rest": 3}, "shares_within_0.3_eV_of_the_conduction_band_bottom_percent": {"Ca 3d": 73, "Sb 5p": 1, "the rest": 25}, "shares_of_the_highest_filled_state_percent": {"Sb 5p": 45, "P 3p": 33, "Ca 3d": 21, "the rest": 2}, "shares_of_the_lowest_empty_state_percent": {"Ca 3d": 67, "the rest": 32}}, "structure": {"cell": {"a": 7.785, "b": 10.532, "c": 7.404}, "sites": [["Ca", "4c", 0.047, 0.25, 0.1109], ["Ca", "8d", 0.1965, 0.056, 0.6935], ["Sb", "4c", 0.4332, 0.25, 0.9813], ["P", "4a", 0, 0, 0]], "relaxed_in": "r²SCAN+rVV10", "starting_structure": "a calculated one from the Alexandria database"}, "ground_state": {"method": "r²SCAN+rVV10", "program": "our DFT code", "energy_above_hull_meV_per_atom": 0, "magnetic_order": "none"}, "run_times": {"this_property": ["Our DFT code, r²SCAN+rVV10 single point with density of states, 2 runs (20 atoms, 48 k-points, 336-point k-mesh for the density of states): 61 to 64 s each on 16 vCPUs (AMD EPYC).", "Of these, the runs added for the analysis of the shells (methods run: r²SCAN+rVV10) used 16 vCPU-minutes.", "Of these, the runs added for the analysis of the band edges (methods run: r²SCAN+rVV10) used 17 vCPU-minutes.", "A calculation may also rest on runs that weren't added for it."]}}